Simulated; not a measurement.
{"formula": "CeYH2Br4", "space_group": "P-6m2", "property": "magnetic ground state among collinear orders", "method": {"name": "r²SCAN+rVV10", "program": "dft", "known_error": "On compounds of Ce, Yb and the actinides in our tests, it told rightly whether a magnet has a net moment or is an antiferromagnet in 29 of 41, and gave moments to 30 of 43 that have no magnetic order. Its competing phases and elements may have used any of our builds. Put on one zero, their energies agreed within 0.13 meV per atom in nine of ten, but about one magnetic run in fifty ended in another state."}, "notes": ["The moments are spins alone, and a site's is that within a sphere whose radius is about 0.4 of its atom's shortest bond.", "r²SCAN leaves the 4f electron of trivalent Ce at the Fermi level, which can make an insulator a metal. A partly filled 4f shell has several states in r²SCAN, and a calculation can end in one that is up to 0.1 eV per atom above the lowest.", "The moment on Ce is the spin alone, without the orbital moment, which opposes the spin and is usually larger."], "caution": "Some of these results are doubtful; see the notes after them.", "structure": {"cell": {"a": 3.924, "c": 13.985}, "sites": [["Ce", "1a", 0, 0, 0], ["Y", "1b", 0, 0, 0.5], ["H", "1c", "1/3", "2/3", 0], ["H", "1f", "2/3", "1/3", 0.5], ["Br", "2h", "1/3", "2/3", 0.3658], ["Br", "2i", "2/3", "1/3", 0.1418]], "relaxed_in": "r²SCAN+rVV10", "starting_structure": "a calculated one from the Open Quantum Materials Database"}, "values": {"magnetic_order": "antiferromagnetic", "kind_of_order_is_decided_in_this_method": false, "net_moment_μB_per_formula_unit": 0.0, "site_moments_μB": {"Ce": [0.91, -0.91]}, "list_of_orders": [{"order": "the ground state's order (spins opposed in 2/3 of the Ce–Ce pairs at 3.92 Å, 1/3 at 6.79 Å and all at 14.02 Å)", "energy_meV_per_magnetic_atom": -254}, {"order": "spins opposed in 2/3 of the Ce–Ce pairs at 3.92 Å, 2/3 at 6.79 Å and none at 14.02 Å", "energy_meV_per_magnetic_atom": -251}, {"order": "spins opposed in 2/3 of the Ce–Ce pairs at 3.92 Å, 2/3 at 6.79 Å and all at 14.02 Å", "energy_meV_per_magnetic_atom": -134}, {"order": "spins opposed in none of the Ce–Ce pairs at 3.92 Å, none at 6.79 Å and all at 14.02 Å", "energy_meV_per_magnetic_atom": 0.0}, {"order": "parallel spins", "energy_meV_per_magnetic_atom": 0}]}, "ground_state": {"method": "r²SCAN+rVV10", "program": "dft", "energy_above_hull_meV_per_atom": 12}, "notes_on_the_results": {"notes": ["By their coarse meshes of k-points, the list's energies can be several meV off.", "The magnetic order is undecided, since the states that were compared may fill their orbitals differently. The values are for the one that ends lowest. Spins are opposed in 2/3 of the Ce–Ce pairs at 3.92 Å.", "This is the lowest state found from six collinear starts. The list's distances and energies, per Ce, are from rougher runs with fewer k-points, on the structure relaxed from parallel spins. With the two compared states relaxed and with the full k-points, this state lies 120 meV per Ce below parallel spins. The list leaves out the state without moments, which lies at +478.", "In our runs on such 4f spins, the parallel order and the best opposed one mostly lie within a few meV, so a difference this large probably comes from another filling of the 4f orbitals. So the order is in doubt.", "Beside the open 4f shell of trivalent Ce, the gap in r²SCAN+rVV10 usually opens at the 4f levels, and one of this size was typically a third of HSE06's in our tests."]}}